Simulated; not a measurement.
{"property": "capture of carriers at a defect's level", "host": "silicon", "formula": "Si", "space_group": "Fd-3m", "defect": "Pt on a site of Si next to an interstitial O", "symbol": "Pt_Si–O_i", "level": "(0/-1)", "series": ["Capture at the levels of Pt_Si–O_i in silicon", "Capture at the (0/-1) level of Pt_Si in silicon, alone and with a neighbouring defect", "Capture at the (0/-1) level of O_i in silicon, alone and with a neighbouring defect"], "method": "Every value is calculated by DFT, and not measured, in our plane-wave PAW DFT code. Each is under its method's name: the screened hybrid HSE06; DD-r²SCAN, which is r²SCAN with a share of 1/ε∞ = 0.089 of unscreened exact exchange; the middle-range hybrid HISS; or plain r²SCAN, whose gap is too narrow. The cell has 216 sites, on r²SCAN's lattice, with a shifted 2×2×2 k-mesh and smooth cutoffs centred on 510 eV (HSE06 and HISS) and 570 eV (DD-r²SCAN and r²SCAN). Each charge's start came from a search of many sites, shapes and spins in r²SCAN and HSE06, on an earlier build. HSE06 relaxed those starts. To find two states that a downhill path joins, one charge's structure is then given the other charge and relaxed. Each method relaxed both states at those spins, and followed each along the line through the minima, with closed shells kept unpolarised. Lower electronic states were searched for at both minima's structures, and not at the other points. The points take a looser SCF tolerance than the default, which moved a test's energy by under 0.2 meV. Where the carrier leaves its orbital on the defect, the difference of the two curves is extended as a straight line. Levels have Kumagai and Oba's correction (Phys. Rev. B 89, 195205), and count from that method's own band edges. Cross-sections follow Alkauskas, Yan and Van de Walle (Phys. Rev. B 90, 075202), on each method's anharmonic curves. All take HSE06's electron–phonon coupling with the bands within 26 meV of the edge, uncorrected for the cell's charge, and a point charge's Sommerfeld factor at HSE06's harmonic mean mass. That analysis is by our own code. There is no spin–orbit coupling, dispersion term, vibrational entropy or narrowing of the gap by vibrations.", "lab_check": {"result": "This kind missed most of the marks that were set before it was compared with measurements. Only its levels passed. The figures are HSE06's, mostly for Si, Ge and GaN, and no gate oxide or silicon nitride was checked.", "levels": "Passed in HSE06 and DD-r²SCAN, and missed in the other two. 55 of 57 were found, and missed by 0.13 eV on average (10% of the gap), and by up to 0.67. DD-r²SCAN's missed by 0.13, HISS's by 0.18 and r²SCAN's by 0.28. Differences within a host missed by 0.14 eV, which is 90% of their mean size, though those over 0.2 eV had the right sign in 93% of pairs. The only three in oxides (Ga₂O₃ and ZnO) were all about 0.4 eV too shallow (34 to 71% of their depth). HSE06's gaps of GaN and AlN are 8% too narrow, and the other hybrids' 5 to 16% too wide. Oxides' gaps may be further off.", "relaxation_energies": "Missed. 20 were too large by 0.17 eV on average (53% of the measured mean), as an offset and not a factor, and the other hybrids' were larger still. In GaN about 0.07 eV of that comes from how the measured ones are defined. Changes within a host were good to 28%, and those over 0.1 eV had the right sign in 96% of pairs. Ten phonon energies were 37% too low, largely as they leave out the ions beyond the cell.", "light": "Missed. All 16 energies were too low, by 0.45 eV on average (17%; DD-r²SCAN's missed by 12% and HISS's by 11%) and by up to 1.3 in ZnO, though changes over 0.2 eV within a host all had the right sign. Ten widths in GaN were within 11% on average, but their order was unreliable.", "cross_sections": "Missed badly. 30 of 44 got a value. The 16 that release under three times their relaxation energy were off by a median factor of 10, and by up to 10⁵. The other 14 were off by a median factor of about 6,000, and by up to 10¹⁰ or more, nearly all too low, as were all 7 at attractive centres.", "barriers": "Missed. The cross-sections' own had a value for only 11, which missed by 0.02 eV on average, or as much as their size. Of the 16 classical barriers on the curves, 8 were under 0.1 eV, and the rest were 0.12 to 2.3 eV. So a high barrier or a small cross-section here doesn't show that the real capture is slow."}, "known_error": "A random sample, of 69 levels of 25 defects, was repeated in HSE06 in a cell about twice as large, at one k-point. In gaps over 2 eV the levels moved by 0.3% of the gap on average, the relaxation energies by 1.5% of their mean and the barriers by 5% of theirs. In narrower gaps those were 1.3%, 7% and 27%, the last mostly in a few cases. Cross-sections typically moved under twofold, but at worst by over 10⁵ (in Ge). By the later, fuller set of those repeats, about one in nine distances between the minima, and one in seven Huang–Rhys factors, moved by 10% or more. Searching 26 crossings in all coordinates changed their barriers by about 20% of their mean, and lowered 5 by over 0.1 eV. In a small cell, VASP's HSE06 repeated 172 sums of the two relaxation energies to 0.3% of their mean in the wider gaps, and to 0.5% in the narrower. In one more it ended in another electronic state, and was 55% higher. A barrier that rests on an extended curve is rough. Searching 61 defects again, with three times the random moves, found a lower state at 7 of their 183 stable charges (4%).", "definitions": "Q is the mass-weighted distance along the straight line from the higher charge's minimum (x = 0) to the lower's (x = 1). A charge's relaxation energy is its energy at the other's structure above its own minimum. Its phonon energy is from the cell's curvature along Q about that minimum, and its Huang–Rhys factor counts the phonons in its relaxation. A barrier on the curves is the least classical energy at which the two states meet, with the carrier at its band's edge. Tunnelling or a crossing off the line can make a real activation energy far lower, and a repulsive centre's field adds to it. Marcus's is (released − λ)²/4λ, for the mean relaxation energy λ, where the two are within twofold. A capture is inverted if it releases more than the final charge's relaxation energy. Light's energies are vertical ones, between the level and that band's edge. They're given where they lie in the gap and both charges keep the carrier on the defect, and don't show that it glows. A width is at half height, for a Gaussian. It takes one vibration along the line for all those in the cell, and so is narrower than they would give wherever soft and stiff ones both take part. A cross-section is for direct capture by many phonons alone, into one final structure, and is the coefficient over √(3kT/m), with the density-of-states mass. It leaves out capture through excited or hydrogen-like states, other vibrations, Auger capture and light, so a real one can be far larger. The carrier is taken to be in its band, though many oxides trap holes by themselves. A host's atom between the sites, with an empty site beside it, has sometimes just swung aside by about 1 Å, with its bonds whole. A small v is a vacancy.", "band_gap_eV": {"HSE06": 1.14, "DD-r²SCAN": 1.15, "HISS": 1.42, "r²SCAN": 0.77}, "level_above_valence_band_eV": {"HSE06": 0.93, "DD-r²SCAN": 0.88, "HISS": 1.08, "r²SCAN": 0.71}, "distance_between_the_minima_u½Å": {"HSE06": 1.59, "DD-r²SCAN": 1.53, "HISS": 1.71, "r²SCAN": 1.46}, "longest_move_of_an_atom_Å": {"HSE06": 0.1, "DD-r²SCAN": 0.09, "HISS": 0.1, "r²SCAN": 0.09}, "states": [{"charge": 0, "net_spin_μB": 0, "structure_in_HSE06": "One Pt lies on a 4-fold site of Si, with 4 Si at 2.32 to 2.35 Å. One O lies between the sites, with 2 Si at 1.62 Å. Those two atoms are 3.03 Å apart. Of the host's other atoms, these have drawn apart: Si–Si from 2.36 to 3.23 Å.", "relaxation_energy_eV": {"HSE06": 0.12, "DD-r²SCAN": 0.11, "HISS": 0.14, "r²SCAN": 0.1}, "phonon_energy_meV": {"HSE06": 20, "DD-r²SCAN": 20, "HISS": 20, "r²SCAN": 20}, "Huang_Rhys_factor": {"HSE06": 6.0, "DD-r²SCAN": 5.6, "HISS": 6.8, "r²SCAN": 4.9}}, {"charge": -1, "net_spin_μB": 1, "structure_in_HSE06": "One Pt lies on a 4-fold site of Si, with 4 Si at 2.29 to 2.35 Å. One O lies between the sites, with 2 Si at 1.61 to 1.62 Å. Those two atoms are 3.04 Å apart. Of the host's other atoms, these have drawn apart: Si–Si from 2.36 to 3.23 Å.", "relaxation_energy_eV": {"HSE06": 0.12, "DD-r²SCAN": 0.11, "HISS": 0.13, "r²SCAN": 0.09}, "phonon_energy_meV": {"HSE06": 20, "DD-r²SCAN": 20, "HISS": 19, "r²SCAN": 19}, "Huang_Rhys_factor": {"HSE06": 5.9, "DD-r²SCAN": 5.5, "HISS": 6.8, "r²SCAN": 4.9}}], "electron_capture": {"reaction": "Pt_Si–O_i(0) + e⁻ → Pt_Si–O_i(-1)", "centre": "neutral", "energy_released_eV": {"HSE06": 0.21, "DD-r²SCAN": 0.27, "HISS": 0.35, "r²SCAN": 0.06}, "barrier_on_the_curves_eV": {"HSE06": 0.02, "DD-r²SCAN": 0.06, "HISS": 0.1, "r²SCAN": 0.0}, "Marcus's_barrier_eV": {"HSE06": 0.02, "DD-r²SCAN": 0.05, "HISS": 0.08, "r²SCAN": 0.0}, "emitted_light_eV": {"HSE06": 0.1, "DD-r²SCAN": 0.16, "HISS": 0.21}, "its_width_at_0_K_eV": {"DD-r²SCAN": 0.11, "HISS": 0.12}, "absorbed_light_that_frees_the_carrier_eV": {"HSE06": 0.33, "DD-r²SCAN": 0.38, "HISS": 0.48, "r²SCAN": 0.16}, "direct_multiphonon_cross_section_at_300_K_cm²": {"HSE06": 6.8e-16, "DD-r²SCAN": 2.6e-16, "HISS": 1e-16, "r²SCAN": 4.5e-16}, "its_range_among_the_hybrids_in_decades": 0.8, "in_HSE06": {"coupling_eV_per_u½Å": 0.0054, "coupling_taken_at": "Pt_Si–O_i(-1)", "Sommerfeld_factor_at_300_K": 1.0, "coefficient_at_300_K_cm³_per_s": 1.4e-08, "cross_section_cm²": {"150 K": 7e-16, "450 K": 6e-16}, "its_activation_energy_near_300_K_eV": 0.0}}, "hole_capture": {"reaction": "Pt_Si–O_i(-1) + h⁺ → Pt_Si–O_i(0)", "centre": "attractive", "energy_released_eV": {"HSE06": 0.93, "DD-r²SCAN": 0.88, "HISS": 1.08, "r²SCAN": 0.71}, "barrier_rests_on_an_extended_curve_in": "HISS", "barrier_on_the_curves_eV": {"HSE06": "not found, as too few points count", "DD-r²SCAN": "not found, as too few points count", "HISS": 1.75, "r²SCAN": "not found, as too few points count"}, "Marcus's_barrier_eV": {"HSE06": 1.38, "DD-r²SCAN": 1.34, "HISS": 1.66, "r²SCAN": 0.98}, "emitted_light_eV": {"HSE06": 0.81, "DD-r²SCAN": 0.77, "HISS": 0.94, "r²SCAN": 0.61}, "its_width_at_0_K_eV": {"HSE06": 0.12, "DD-r²SCAN": 0.11, "HISS": 0.12, "r²SCAN": 0.1}, "absorbed_light_that_frees_the_carrier_eV": {"HSE06": 1.04, "DD-r²SCAN": 0.99, "HISS": 1.21}, "doubts_on_the_cross_section": "An attractive centre often captures much faster through its hydrogen-like states.", "direct_multiphonon_cross_section_at_300_K_cm²": {"HISS": "under 1e-24"}, "in_HSE06": {"coupling_eV_per_u½Å": 0.014, "coupling_taken_at": "Pt_Si–O_i(0)", "Sommerfeld_factor_at_300_K": 6.9}}, "agreement_between_methods": {"the_level_lies": {"in the gap's upper half": "HSE06, DD-r²SCAN, HISS and r²SCAN"}, "the_electron's_capture_is": {"inverted": "HSE06, DD-r²SCAN and HISS", "not inverted": "r²SCAN"}, "the_hole's_capture_is": {"inverted": "HSE06, DD-r²SCAN, HISS and r²SCAN"}, "range_of_λ_among_the_hybrids_as_percent_of_its_mean": 19}, "atoms_in_HSE06": {"orbital_that_takes_the_carrier": "By Löwdin's projections at x = 0.5 and one k-point, which can make like atoms differ, it has 21% on Si4 (mostly p), 18% on Si5 (mostly p) and 15% on Pt1 (mostly d), and 11% on the half of the atoms that is furthest from the defect.", "bonds_and_near_distances_that_change_most_Å_from_0_to_-1": ["Si4–Si6 2.412 → 2.365", "Si5–Si7 2.411 → 2.365", "Si1–Pt1 2.317 → 2.287", "Si8–Si6 2.393 → 2.364", "Si7–Si9 2.393 → 2.364", "Si3–Pt1 2.316 → 2.297"], "columns": "atom | place at x = 0, in Å from the defect's middle | move to x = 1, in Å | moments at x = 0 and 1, in μB", "nearest_atoms": ["O1 | 1.06 1.04 -0.28 | 0.02 0.01 -0.04 | 0.00 0.00", "Pt1 | -1.06 -1.04 0.28 | 0.01 0.02 0.05 | 0.00 0.22", "Si1 | 0.16 0.15 -1.28 | -0.02 -0.03 0.03 | 0.00 0.03", "Si2 | 2.03 2.03 0.55 | -0.01 -0.01 0.00 | 0.00 0.00", "Si3 | -2.25 -2.26 -1.29 | 0.05 0.04 0.04 | 0.00 0.03", "Si4 | -2.07 0.46 1.78 | -0.06 0.06 -0.05 | 0.00 0.12", "Si5 | 0.45 -2.07 1.77 | 0.05 -0.06 -0.06 | 0.00 0.13", "Si6 | -3.49 1.78 0.34 | -0.05 0.05 0.02 | 0.00 0.04", "Si7 | 1.77 -3.48 0.34 | 0.05 -0.05 0.02 | 0.00 0.04", "Si8 | -4.89 3.18 1.68 | -0.04 0.04 0.00 | 0.00 0.03", "Si9 | 3.18 -4.89 1.68 | 0.04 -0.04 0.00 | 0.00 0.03"]}, "curves_in_HSE06": {"columns": "x | Q in u½Å | the cell's energy in eV above its own minimum, of Pt_Si–O_i(0) | of Pt_Si–O_i(-1). Brackets mark a point that the curve leaves out, as one charge's electrons are changing their state there or before it, and a dash one that wasn't obtained.", "points": ["-4.85 | -7.71 | 2.569 | –", "-3.48 | -5.53 | 1.383 | –", "-2.24 | -3.57 | 0.592 | (1.020)", "-1.08 | -1.71 | 0.139 | 0.492", "0.00 | 0.00 | 0.000 | 0.116", "0.25 | 0.40 | 0.008 | 0.066", "0.50 | 0.79 | 0.030 | 0.029", "0.75 | 1.19 | 0.068 | 0.007", "1.00 | 1.59 | 0.120 | 0.000", "2.09 | 3.33 | 0.519 | 0.141", "3.26 | 5.18 | (1.082) | (0.521)", "6.05 | 9.62 | – | (2.300)"]}, "host_crystal": {"primitive_cell_Å": ["0.0000 2.7221 -2.7221", "-2.7221 -2.7221 0.0000", "0.0000 2.7221 2.7221"], "supercell_matrix": [[-3, -6, -3], [-3, 0, 3], [-3, 0, -3]], "nearest_image_Å": 16.3, "means_over_directions_in_HSE06": {"optical_permittivity": 11.22, "static_permittivity": 11.2}, "masses_of_one_band_and_valley_in_HSE06": {"electron": {"density_of_states": 0.32, "harmonic_mean": 0.26}, "hole": {"density_of_states": 0.57, "harmonic_mean": 0.22}}}, "run_times": ["HSE06 relaxation and search for lower electronic states in our DFT code, 3 runs (217 atoms): 54 to 93 s each on one H100.", "HSE06 in our DFT code: both charges' relaxations, the points of both curves, and the searches for lower electronic states (217 atoms): 593 s on one H100.", "HSE06 relaxation of the perfect supercell, and band edges in the primitive cell, in our DFT code (216 atoms): 22 s on one H200.", "HSE06 electron–phonon couplings with the band edges in our DFT code (217 atoms): 620 s on one H100.", "DD-r²SCAN in our DFT code: both charges' relaxations, the points of both curves, and the searches for lower electronic states (217 atoms): 1,117 s on one H100.", "DD-r²SCAN relaxation of the perfect supercell, and band edges in the primitive cell, in our DFT code (216 atoms): 26 s on one H200.", "HISS in our DFT code: both charges' relaxations, the points of both curves, and the searches for lower electronic states (217 atoms): 688 s on one H100.", "HISS relaxation of the perfect supercell, and band edges in the primitive cell, in our DFT code (216 atoms): 36 s on one H200.", "r²SCAN in our DFT code: both charges' relaxations, the points of both curves, and the searches for lower electronic states (217 atoms): 4,813 s on 32 vCPUs (AMD EPYC 9755).", "r²SCAN relaxation of the perfect supercell, and band edges in the primitive cell, in our DFT code (216 atoms): 57 s on 32 vCPUs (AMD EPYC)."]}